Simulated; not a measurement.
{"material": "I4₁md NbP(103) on Pnnm CuSe₂(010)", "family": "joints between two conductors", "design": {"substrate": "CuSe2", "film": "NbP", "fit": 1}, "method": "One abrupt interface between two stoichiometric slabs in vacuum, at 0 K, with the film strained to the substrate. Indices are on the axes of each space group's standard setting. Each crystal was relaxed beforehand in r²SCAN+rVV10 in VASP. The learned potential PET-MAD ranked its faces and endings, and with D3 chose the arrangement, and but for magnetic metals and some other magnets set the film's thinning and inner displacements and each slab's far face, which DFT holds as they are. r²SCAN+rVV10 in our DFT code (PAW, 480 eV, dipole correction) relaxed up to 6 Å on each side of the interface, and the same atoms of each slab alone, for up to three pairs of endings. The values are those of the pair with the highest work of separation less the cost of its two cuts, which is the potential's less what the bare slabs gain in DFT.", "check_against_measurements": {"summary": "The works were compared with published values for 30 pairs. The 6 pairs of solid elements, whose values rest on estimated surface energies, were 0.27 J/m² off (root mean square), but the 24 of a metal on a carbide, nitride or boride, mostly measured as liquid drops and then raised by 28% (the median by which the solid metals' calculated surface energies exceed their liquids' measured surface tensions), were 1.3 J/m² too high on average, and their differences hardly beat predicting none (1.15 against 1.26 J/m²). The work functions of 41 faces, nearly all of elements, were 0.31 eV off, and 0.11 eV too low on average. Works between other compounds, and the distance, are unchecked. About a fifth of the library was added after this comparison: most of its magnets, ordered alloys and semimetals, every crystal of over 24 atoms, and those with Pr, Nd or a noble gas.", "properties": {"work of separation": {"bar": "missed, with an error in a change of 1.18 J/m², against a bar of 0.45 and 1.44 for predicting no change", "least_change_taken_as_resolved": "1.45 J/m²"}, "contact potential": {"bar": "missed, with an error in a change of 0.41 eV, against a bar of 0.30 and 0.82 for predicting no change", "least_change_taken_as_resolved": "0.45 eV"}}}, "warnings": ["Nothing tests how far the two crystals would react in time, or whether this interface could be grown. Other faces, endings or oxygen contents can give very different values."], "caution": "Some of these results are doubtful; see the notes after them.", "substrate": {"formula": "CuSe2", "space_group": "Pnnm", "lattice_lengths_A": [5.006, 6.195, 3.737], "face": "(010)", "cells_in_the_ending": 1, "outer_planes_before_relaxing": "Se, Cu at 0.7 Å, Se at 1.4 Å", "on_the_relaxed_bare_face": "each element's outermost atom lies at a depth of 0.0 Å for Se and 0.9 Å for Cu", "bare_work_function_eV": 5.24}, "film": {"formula": "NbP", "space_group": "I4_1md", "lattice_lengths_A": [3.334, 3.334, 11.399], "face": "(103)", "cells_in_the_ending": 1, "outer_planes_before_relaxing": "P, NbP at 0.6 Å, Nb at 1.3 Å, P at 2.5 Å", "on_the_relaxed_bare_face": "each element's outermost atom lies at a depth of 0.0 Å for P and 0.8 Å for Nb", "note": "The lattice lengths are the unstrained crystal's, and the bare levels the strained film's.", "bare_work_function_eV": 5.01}, "fit": "3 cells of NbP(103) on 4 of CuSe₂(010), with [33-1] along [102], in 74.8 Å² and 108 atoms; the film is strained by +0.1% and −1.4% in the plane and +0.5% along its normal", "values": {"work_of_separation_J_per_m2": 1.01, "shortest_distance_across_A": 2.34, "contact_potential_eV": -0.23}, "standard_errors": {}, "definitions": {"work_of_separation_J_per_m2": "The energy to part the interface into two relaxed slabs, with the film still strained.", "shortest_distance_across_A": "The shortest distance between an atom of the substrate and one of the film.", "contact_potential_eV": "The film's work function less the substrate's, on the bare faces that join."}, "search": ["the learned potential PET-MAD, with D3's dispersion, relaxed 32 placings, and has a work of separation of 1.18 J/m² for this one", "CuSe₂ ends, before relaxing and in one cell of its face, in Se, Cu at 0.7 Å, Se at 1.4 Å", "NbP ends, before relaxing and in one cell of its face, in P, NbP at 0.6 Å, Nb at 1.3 Å, P at 2.5 Å"], "other_endings": [], "bonding": "shortest distance across 2.34 Å (P–Cu, the film's atom first); contacts within 1.17 times their covalent radii and 0.7 Å of both atoms' shortest: P–Cu 2.7 per nm² at 2.34–2.54 Å, P–Se 1.3 per nm² at 2.35 Å, Nb–Se 5.3 per nm² at 2.60–2.94 Å", "structure": {"cell_A": [[7.474, 5.006, 0.0], [-7.474, 5.006, 0.0], [0.0, 0.0, 38.4]], "symbols": "Se Cu Se Se Cu Se Se Cu Se Se Cu Se Se Cu Se Se Cu Se Se Cu Se Se Cu Se Se Cu Se Se Cu Se Se Cu Se Se Cu Se Se Cu Se Se Cu Se Se Cu Se Se Cu Se Nb Nb P P Nb Nb P P Nb Nb P P Nb Nb P P Nb Nb P P Nb Nb P P Nb Nb P P Nb Nb P P Nb Nb P P Nb Nb P P Nb Nb P P Nb Nb P P Nb Nb P P Nb Nb P P Nb Nb P P", "substrate_atoms": 48, "positions_from_the_learned_potential_A": [[3.73, 3.91, 7.38], [-1.88, 7.56, 8.29], [-3.74, 5.89, 8.65], [-1.87, 8.47, 10.57], [-3.74, 5.03, 11.2], [-1.87, 6.57, 11.93], [3.75, 4.12, 13.66], [-1.88, 7.55, 14.37], [-3.72, 5.98, 15.11], [-1.7, 8.53, 16.85], [-3.51, 5.23, 17.57], [-1.59, 6.62, 18.29], [-0.01, 3.91, 7.38], [1.86, 2.55, 8.29], [-0.01, 0.89, 8.65], [1.86, 3.47, 10.57], [-0.01, 0.02, 11.2], [1.86, 1.56, 11.93], [-0.01, 4.08, 13.63], [1.89, 2.53, 14.35], [0.02, 0.97, 15.03], [1.88, 3.43, 16.73], [-7.26, 4.92, 17.17], [1.87, 1.5, 18.13], [-0.01, 8.92, 7.38], [1.86, 7.56, 8.29], [-0.01, 5.89, 8.65], [1.86, 8.47, 10.57], [-0.01, 5.03, 11.2], [1.86, 6.57, 11.93], [0.04, 9.06, 13.68], [1.9, 7.46, 14.21], [0.01, 6.01, 14.98], [2.09, 8.56, 17.92], [-0.05, 4.95, 17.15], [1.8, 6.05, 18.22], [-3.75, 3.91, 7.38], [-1.88, 2.55, 8.29], [3.73, 5.89, 8.65], [-1.87, 3.47, 10.57], [3.73, 5.03, 11.2], [-1.87, 1.56, 11.93], [-3.77, 4.09, 13.72], [-1.9, 2.54, 14.36], [3.7, 5.99, 15.07], [-1.92, 3.5, 16.78], [3.77, 4.62, 17.82], [-2.11, 1.53, 18.18], [-2.96, 5.35, 30.95], [-6.22, 5.35, 30.51], [-1.1, 3.68, 31.02], [-4.51, 3.68, 30.09], [-0.91, 5.35, 28.92], [-4.06, 5.35, 28.18], [-6.6, 5.35, 28.14], [-2.25, 3.68, 27.54], [1.28, 8.69, 26.3], [-1.9, 5.35, 25.66], [-4.41, 5.35, 25.66], [-0.11, 0.33, 25.02], [-4.01, 3.68, 23.78], [0.27, 8.68, 23.13], [-2.23, 5.39, 23.16], [-5.42, 5.34, 22.49], [-1.84, 3.71, 21.36], [-5.1, 3.68, 20.59], [-0.08, 8.73, 20.61], [-3.33, 5.3, 20.11], [4.52, 3.68, 30.95], [1.26, 3.68, 30.51], [-1.1, 7.02, 31.02], [2.97, 2.01, 30.09], [-0.91, 8.69, 28.92], [3.41, 3.68, 28.18], [0.87, 3.68, 28.14], [-2.25, 7.02, 27.54], [1.28, 2.01, 26.3], [-1.9, 8.69, 25.66], [3.07, 3.68, 25.66], [-0.11, 3.68, 25.03], [-4.02, 7.02, 23.78], [0.28, 2.0, 23.17], [5.24, 3.65, 23.14], [2.05, 3.68, 22.51], [-1.82, 7.02, 21.15], [2.39, 2.0, 20.68], [-0.09, 2.04, 20.7], [4.11, 3.7, 20.01], [-2.96, 2.01, 30.95], [1.26, 7.02, 30.51], [6.38, 5.35, 31.02], [2.97, 5.35, 30.09], [-0.91, 2.01, 28.92], [3.41, 7.02, 28.18], [0.87, 7.02, 28.14], [5.22, 5.35, 27.54], [1.28, 5.35, 26.3], [-1.9, 2.01, 25.66], [3.07, 7.02, 25.66], [-0.11, 7.02, 25.02], [3.46, 5.35, 23.78], [0.28, 5.36, 23.16], [-2.23, 2.0, 23.18], [2.06, 7.03, 22.49], [5.64, 5.31, 21.29], [2.41, 5.36, 20.64], [-0.07, 5.25, 20.68], [4.21, 7.05, 20.16]], "relaxed_positions_A": [[3.73, 3.91, 7.38], [-1.88, 7.56, 8.29], [-3.74, 5.89, 8.65], [-1.87, 8.47, 10.57], [-3.74, 5.03, 11.2], [-1.87, 6.57, 11.93], [3.75, 4.11, 13.7], [-1.88, 7.56, 14.39], [-3.7, 5.99, 15.13], [-1.68, 8.52, 16.91], [-3.51, 5.22, 17.6], [-1.59, 6.6, 18.32], [-0.01, 3.91, 7.38], [1.86, 2.55, 8.29], [-0.01, 0.89, 8.65], [1.86, 3.47, 10.57], [-0.01, 0.02, 11.2], [1.86, 1.56, 11.93], [0.0, 4.05, 13.67], [1.91, 2.53, 14.36], [0.03, 0.99, 15.07], [1.88, 3.46, 16.74], [-7.32, 4.97, 17.26], [1.89, 1.47, 18.13], [-0.01, 8.92, 7.38], [1.86, 7.56, 8.29], [-0.01, 5.89, 8.65], [1.86, 8.47, 10.57], [-0.01, 5.03, 11.2], [1.86, 6.57, 11.93], [0.06, 9.02, 13.77], [1.91, 7.44, 14.22], [0.0, 6.01, 15.01], [2.09, 8.59, 17.91], [-0.03, 4.98, 17.22], [1.8, 6.12, 18.28], [-3.75, 3.91, 7.38], [-1.88, 2.55, 8.29], [3.73, 5.89, 8.65], [-1.87, 3.47, 10.57], [3.73, 5.03, 11.2], [-1.87, 1.56, 11.93], [-3.74, 4.05, 13.79], [-1.86, 2.54, 14.39], [3.74, 6.01, 15.07], [-1.88, 3.5, 16.9], [3.75, 4.54, 17.91], [-2.11, 1.45, 18.27], [-2.96, 5.35, 31.03], [-6.22, 5.35, 30.58], [-1.1, 3.68, 31.1], [-4.51, 3.68, 30.16], [-0.91, 5.35, 29.0], [-4.06, 5.35, 28.26], [-6.61, 5.35, 28.22], [-2.26, 3.68, 27.62], [1.28, 8.69, 26.38], [-1.9, 5.35, 25.73], [-4.41, 5.35, 25.74], [-0.13, 0.34, 25.09], [-4.03, 3.69, 23.86], [0.26, 8.69, 23.18], [-2.24, 5.39, 23.21], [-5.43, 5.34, 22.55], [-1.89, 3.71, 21.41], [-5.14, 3.67, 20.6], [-0.11, 8.75, 20.68], [-3.39, 5.31, 20.14], [4.51, 3.68, 31.03], [1.25, 3.68, 30.58], [-1.1, 7.02, 31.1], [2.96, 2.01, 30.16], [-0.91, 8.69, 29.0], [3.41, 3.68, 28.26], [0.86, 3.68, 28.22], [-2.26, 7.02, 27.62], [1.28, 2.02, 26.38], [-1.9, 8.69, 25.73], [3.06, 3.68, 25.74], [-0.13, 3.69, 25.1], [-4.04, 7.02, 23.85], [0.26, 2.01, 23.22], [5.23, 3.66, 23.18], [2.03, 3.68, 22.59], [-1.85, 7.01, 21.22], [2.34, 2.02, 20.73], [-0.12, 2.08, 20.76], [4.06, 3.71, 20.08], [-2.96, 2.01, 31.03], [1.25, 7.02, 30.58], [6.37, 5.35, 31.1], [2.96, 5.35, 30.16], [-0.91, 2.01, 29.0], [3.41, 7.02, 28.26], [0.86, 7.02, 28.22], [5.22, 5.35, 27.62], [1.28, 5.35, 26.38], [-1.9, 2.01, 25.73], [3.06, 7.02, 25.74], [-0.12, 7.03, 25.09], [3.44, 5.35, 23.85], [0.26, 5.36, 23.22], [-2.23, 2.0, 23.24], [2.06, 7.03, 22.55], [5.61, 5.35, 21.34], [2.37, 5.35, 20.7], [-0.1, 5.24, 20.76], [4.16, 7.04, 20.2]], "largest_force_eV_per_A": 0.026}, "notes_on_the_results": {"warnings": ["The joined cell has rearranged, moving an atom of Se in CuSe₂ by 1.2 Å, and another search could end elsewhere."]}, "run_times": ["structure search with the learned potential PET-MAD and D3 (108 atoms): 197 s on 16 vCPUs (AMD EPYC).", "r²SCAN+rVV10 relaxation of a slab in our DFT code, 3 runs (48 to 108 atoms): 30 to 215 s each on 16 vCPUs (AMD EPYC).", "r²SCAN+rVV10 single point of a slab in our DFT code, 3 runs (48 to 108 atoms): 40 to 199 s each on 16 vCPUs (AMD EPYC, Intel Xeon)."]}